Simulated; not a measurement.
{"series": "Core levels after adsorption of Sn(NMe2)4 on α-cristobalite SiO₂(101)", "what_changes": "how the surface is ended", "about": "These values are gathered from the members' own records, and the series may have further members that aren't given here. A pair of members is compared in the methods that have both. The methods disagree on it if two put it in opposite orders, each by more than any stated margin, and it's otherwise too close to tell if one is within that margin. Signs are counted likewise. A percentage is null where the mean size is within the margin. Agreement between methods doesn't show that they're right.", "quantities": [{"quantity": "Sn 3d5/2 binding energy from the clean face's vacuum level, in eV", "methods_and_checks": ["Plane-wave PAW DFT in VASP 6.6.1, as the difference of total energies with and without a core hole, corrected on a surface for the hole's periodic images. Each functional takes the same structure, which r²SCAN+rVV10 in our DFT code relaxed, mostly from a learned potential's proposal. Each element's binding energies are tied to one measured line, so the functionals' agreement on their size shows little, and it's their changes between members that test them. The runs have a frozen core, and on our test molecules r²SCAN's 2p shifts of Al, Si, P and S were on average 6 to 7% larger than all-electron PySCF's, by up to 0.6 eV, and some metals' were off by as large a share or more. A small shift whose initial- and final-state parts nearly cancel can be off by a larger one. A member with unlike atoms of an element gives the sort that its note names. Unless the quantity names an element, that atom can be of another element from one member to the next, as the one that binds comes first. Outside metals each face has its own zero, its vacuum level, so a change of binding energy between faces includes that of their potentials, and spectra wouldn't show it as it stands. Members can differ in their site and coverage, and their own records have the known errors."], "members": [{"member": "α-cristobalite SiO₂(101) with 4.9 F per nm²", "note": "3d5/2 of Sn in Sn(NMe2)4, bonded to 4 N; its sort is unchecked against measurements", "r²SCAN": 492.69, "HSE06": 492.82, "PBEsol": 492.46}, {"member": "α-cristobalite SiO₂(101) with 4.9 single silanols per nm²", "note": "3d5/2 of Sn in Sn(NMe2)4 (which has no bond to the surface), bonded to 4 N; its sort is unchecked against measurements", "r²SCAN": 492.76, "HSE06": 492.87, "PBEsol": 492.57}, {"member": "α-cristobalite SiO₂(101) with 2.4 OSiMe₃ and 2.4 OH per nm²", "note": "3d5/2 of Sn in Sn(NMe2)4 (which has no bond to the surface), bonded to 4 N; its sort is unchecked against measurements", "r²SCAN": 491.21, "HSE06": 491.31, "PBEsol": 491.01}], "agreement": {"margin": 0.1, "all methods": {"on_each_member's_sign": {"agree": 3, "disagree": 0}, "on_each_pair's_order": {"agree": 2, "disagree": 0, "too_close_to_tell": 1}}, "HSE06 against r²SCAN": {"on_each_member's_sign": {"agree": 3, "disagree": 0}, "on_each_pair's_order": {"agree": 2, "disagree": 0, "too_close_to_tell": 1}, "mean_difference": 0.113, "mean_absolute_difference_as_percent_of_the_mean_size": 0.0, "mean_absolute_difference_in_changes_between_members_as_percent_of_their_mean_size": 1.9}, "PBEsol against r²SCAN": {"on_each_member's_sign": {"agree": 3, "disagree": 0}, "on_each_pair's_order": {"agree": 2, "disagree": 0, "too_close_to_tell": 1}, "mean_difference": -0.207, "mean_absolute_difference_as_percent_of_the_mean_size": 0.0, "mean_absolute_difference_in_changes_between_members_as_percent_of_their_mean_size": 2.6}}}, {"quantity": "shift from free Sn(NMe2)4's Sn bonded to 4 N, in eV", "methods_and_checks": ["Plane-wave PAW DFT in VASP 6.6.1, as the difference of total energies with and without a core hole, corrected on a surface for the hole's periodic images. Each functional takes the same structure, which r²SCAN+rVV10 in our DFT code relaxed, mostly from a learned potential's proposal. Each element's binding energies are tied to one measured line, so the functionals' agreement on their size shows little, and it's their changes between members that test them. The runs have a frozen core, and on our test molecules r²SCAN's 2p shifts of Al, Si, P and S were on average 6 to 7% larger than all-electron PySCF's, by up to 0.6 eV, and some metals' were off by as large a share or more. A small shift whose initial- and final-state parts nearly cancel can be off by a larger one. A member with unlike atoms of an element gives the sort that its note names. Unless the quantity names an element, that atom can be of another element from one member to the next, as the one that binds comes first. Outside metals each face has its own zero, its vacuum level, so a change of binding energy between faces includes that of their potentials, and spectra wouldn't show it as it stands. Members can differ in their site and coverage, and their own records have the known errors."], "members": [{"member": "α-cristobalite SiO₂(101) with 4.9 F per nm²", "note": "3d5/2 of Sn in Sn(NMe2)4, bonded to 4 N; counted from free Sn(NMe2)4's Sn bonded to 4 N; its sort is unchecked against measurements", "r²SCAN": 1.22, "HSE06": 1.24, "PBEsol": 1.14}, {"member": "α-cristobalite SiO₂(101) with 4.9 single silanols per nm²", "note": "3d5/2 of Sn in Sn(NMe2)4 (which has no bond to the surface), bonded to 4 N; counted from free Sn(NMe2)4's Sn bonded to 4 N; its sort is unchecked against measurements", "r²SCAN": 1.28, "HSE06": 1.28, "PBEsol": 1.24}, {"member": "α-cristobalite SiO₂(101) with 2.4 OSiMe₃ and 2.4 OH per nm²", "note": "3d5/2 of Sn in Sn(NMe2)4 (which has no bond to the surface), bonded to 4 N; counted from free Sn(NMe2)4's Sn bonded to 4 N; its sort is unchecked against measurements", "r²SCAN": -0.27, "HSE06": -0.27, "PBEsol": -0.32}], "agreement": {"margin": 0.1, "all methods": {"on_each_member's_sign": {"agree": 3, "disagree": 0}, "on_each_pair's_order": {"agree": 2, "disagree": 0, "too_close_to_tell": 1}}, "HSE06 against r²SCAN": {"on_each_member's_sign": {"agree": 3, "disagree": 0}, "on_each_pair's_order": {"agree": 2, "disagree": 0, "too_close_to_tell": 1}, "mean_difference": 0.00667, "mean_absolute_difference_as_percent_of_the_mean_size": 0.7, "mean_absolute_difference_in_changes_between_members_as_percent_of_their_mean_size": 1.3}, "PBEsol against r²SCAN": {"on_each_member's_sign": {"agree": 3, "disagree": 0}, "on_each_pair's_order": {"agree": 2, "disagree": 0, "too_close_to_tell": 1}, "mean_difference": -0.0567, "mean_absolute_difference_as_percent_of_the_mean_size": 6.1, "mean_absolute_difference_in_changes_between_members_as_percent_of_their_mean_size": 2.6}}}, {"quantity": "N 1s binding energy from the clean face's vacuum level, in eV", "methods_and_checks": ["Plane-wave PAW DFT in VASP 6.6.1, as the difference of total energies with and without a core hole, corrected on a surface for the hole's periodic images. Each functional takes the same structure, which r²SCAN+rVV10 in our DFT code relaxed, mostly from a learned potential's proposal. Each element's binding energies are tied to one measured line, so the functionals' agreement on their size shows little, and it's their changes between members that test them. The runs have a frozen core, and on our test molecules r²SCAN's 2p shifts of Al, Si, P and S were on average 6 to 7% larger than all-electron PySCF's, by up to 0.6 eV, and some metals' were off by as large a share or more. A small shift whose initial- and final-state parts nearly cancel can be off by a larger one. A member with unlike atoms of an element gives the sort that its note names. Unless the quantity names an element, that atom can be of another element from one member to the next, as the one that binds comes first. Outside metals each face has its own zero, its vacuum level, so a change of binding energy between faces includes that of their potentials, and spectra wouldn't show it as it stands. Members can differ in their site and coverage, and their own records have the known errors."], "members": [{"member": "α-cristobalite SiO₂(101) with 4.9 F per nm²", "note": "1s of N in Sn(NMe2)4, bonded to 2 C and Sn, and to Si of the surface; its sort is unchecked against measurements", "r²SCAN": 405.37, "HSE06": 405.51, "PBEsol": 405.47}, {"member": "α-cristobalite SiO₂(101) with 4.9 single silanols per nm²", "note": "1s of N in Sn(NMe2)4 (which has no bond to the surface), bonded to 2 C and Sn; the mean of 1 at 404.26 and 3 at 404.56 in r²SCAN; its sort is unchecked against measurements", "r²SCAN": 404.49, "HSE06": 404.57, "PBEsol": 404.62}, {"member": "α-cristobalite SiO₂(101) with 2.4 OSiMe₃ and 2.4 OH per nm²", "note": "1s of N in Sn(NMe2)4 (which has no bond to the surface), bonded to 2 C and Sn; the mean of 3 at 402.84 and 1 at 403.32 in r²SCAN; its sort is unchecked against measurements", "r²SCAN": 402.96, "HSE06": 403.03, "PBEsol": 403.07}], "agreement": {"margin": 0.1, "all methods": {"on_each_member's_sign": {"agree": 3, "disagree": 0}, "on_each_pair's_order": {"agree": 3, "disagree": 0}}, "HSE06 against r²SCAN": {"on_each_member's_sign": {"agree": 3, "disagree": 0}, "on_each_pair's_order": {"agree": 3, "disagree": 0}, "mean_difference": 0.0967, "mean_absolute_difference_as_percent_of_the_mean_size": 0.0, "mean_absolute_difference_in_changes_between_members_as_percent_of_their_mean_size": 2.9}, "PBEsol against r²SCAN": {"on_each_member's_sign": {"agree": 3, "disagree": 0}, "on_each_pair's_order": {"agree": 3, "disagree": 0}, "mean_difference": 0.113, "mean_absolute_difference_as_percent_of_the_mean_size": 0.0, "mean_absolute_difference_in_changes_between_members_as_percent_of_their_mean_size": 1.2}}}, {"quantity": "shift from free Sn(NMe2)4's N bonded to 2 C and Sn, in eV", "methods_and_checks": ["Plane-wave PAW DFT in VASP 6.6.1, as the difference of total energies with and without a core hole, corrected on a surface for the hole's periodic images. Each functional takes the same structure, which r²SCAN+rVV10 in our DFT code relaxed, mostly from a learned potential's proposal. Each element's binding energies are tied to one measured line, so the functionals' agreement on their size shows little, and it's their changes between members that test them. The runs have a frozen core, and on our test molecules r²SCAN's 2p shifts of Al, Si, P and S were on average 6 to 7% larger than all-electron PySCF's, by up to 0.6 eV, and some metals' were off by as large a share or more. A small shift whose initial- and final-state parts nearly cancel can be off by a larger one. A member with unlike atoms of an element gives the sort that its note names. Unless the quantity names an element, that atom can be of another element from one member to the next, as the one that binds comes first. Outside metals each face has its own zero, its vacuum level, so a change of binding energy between faces includes that of their potentials, and spectra wouldn't show it as it stands. Members can differ in their site and coverage, and their own records have the known errors."], "members": [{"member": "α-cristobalite SiO₂(101) with 4.9 F per nm²", "note": "1s of N in Sn(NMe2)4, bonded to 2 C and Sn, and to Si of the surface; counted from free Sn(NMe2)4's N bonded to 2 C and Sn; its sort is unchecked against measurements", "r²SCAN": 1.99, "HSE06": 2.07, "PBEsol": 1.92}, {"member": "α-cristobalite SiO₂(101) with 4.9 single silanols per nm²", "note": "1s of N in Sn(NMe2)4 (which has no bond to the surface), bonded to 2 C and Sn; the mean of 1 at 0.88 and 3 at 1.18 in r²SCAN; counted from free Sn(NMe2)4's N bonded to 2 C and Sn; its sort is unchecked against measurements", "r²SCAN": 1.11, "HSE06": 1.13, "PBEsol": 1.07}, {"member": "α-cristobalite SiO₂(101) with 2.4 OSiMe₃ and 2.4 OH per nm²", "note": "1s of N in Sn(NMe2)4 (which has no bond to the surface), bonded to 2 C and Sn; the mean of 3 at -0.54 and 1 at -0.06 in r²SCAN; counted from free Sn(NMe2)4's N bonded to 2 C and Sn; its sort is unchecked against measurements", "r²SCAN": -0.42, "HSE06": -0.41, "PBEsol": -0.48}], "agreement": {"margin": 0.1, "all methods": {"on_each_member's_sign": {"agree": 3, "disagree": 0}, "on_each_pair's_order": {"agree": 3, "disagree": 0}}, "HSE06 against r²SCAN": {"on_each_member's_sign": {"agree": 3, "disagree": 0}, "on_each_pair's_order": {"agree": 3, "disagree": 0}, "mean_difference": 0.0367, "mean_absolute_difference_as_percent_of_the_mean_size": 3.1, "mean_absolute_difference_in_changes_between_members_as_percent_of_their_mean_size": 2.9}, "PBEsol against r²SCAN": {"on_each_member's_sign": {"agree": 3, "disagree": 0}, "on_each_pair's_order": {"agree": 3, "disagree": 0}, "mean_difference": -0.0567, "mean_absolute_difference_as_percent_of_the_mean_size": 4.8, "mean_absolute_difference_in_changes_between_members_as_percent_of_their_mean_size": 1.2}}}, {"quantity": "C 1s binding energy from the clean face's vacuum level, in eV", "methods_and_checks": ["Plane-wave PAW DFT in VASP 6.6.1, as the difference of total energies with and without a core hole, corrected on a surface for the hole's periodic images. Each functional takes the same structure, which r²SCAN+rVV10 in our DFT code relaxed, mostly from a learned potential's proposal. Each element's binding energies are tied to one measured line, so the functionals' agreement on their size shows little, and it's their changes between members that test them. The runs have a frozen core, and on our test molecules r²SCAN's 2p shifts of Al, Si, P and S were on average 6 to 7% larger than all-electron PySCF's, by up to 0.6 eV, and some metals' were off by as large a share or more. A small shift whose initial- and final-state parts nearly cancel can be off by a larger one. A member with unlike atoms of an element gives the sort that its note names. Unless the quantity names an element, that atom can be of another element from one member to the next, as the one that binds comes first. Outside metals each face has its own zero, its vacuum level, so a change of binding energy between faces includes that of their potentials, and spectra wouldn't show it as it stands. Members can differ in their site and coverage, and their own records have the known errors."], "members": [{"member": "α-cristobalite SiO₂(101) with 4.9 F per nm²", "note": "1s of C in Sn(NMe2)4, bonded to 3 H and N; its sort is unchecked against measurements", "r²SCAN": 291.78, "HSE06": 291.81, "PBEsol": 291.72}, {"member": "α-cristobalite SiO₂(101) with 4.9 single silanols per nm²", "note": "1s of C in Sn(NMe2)4 (which has no bond to the surface), bonded to 3 H and N; its sort is unchecked against measurements", "r²SCAN": 291.69, "HSE06": 291.71, "PBEsol": 291.64}, {"member": "α-cristobalite SiO₂(101) with 2.4 OSiMe₃ and 2.4 OH per nm²", "note": "1s of C in Sn(NMe2)4 (which has no bond to the surface), bonded to 3 H and N; the mean of 1 at 289.75 and 7 at 290.47 in r²SCAN; its sort is unchecked against measurements", "r²SCAN": 290.38, "HSE06": 290.4, "PBEsol": 290.31}], "agreement": {"margin": 0.1, "all methods": {"on_each_member's_sign": {"agree": 3, "disagree": 0}, "on_each_pair's_order": {"agree": 2, "disagree": 0, "too_close_to_tell": 1}}, "HSE06 against r²SCAN": {"on_each_member's_sign": {"agree": 3, "disagree": 0}, "on_each_pair's_order": {"agree": 2, "disagree": 0, "too_close_to_tell": 1}, "mean_difference": 0.0233, "mean_absolute_difference_as_percent_of_the_mean_size": 0.0, "mean_absolute_difference_in_changes_between_members_as_percent_of_their_mean_size": 0.7}, "PBEsol against r²SCAN": {"on_each_member's_sign": {"agree": 3, "disagree": 0}, "on_each_pair's_order": {"agree": 2, "disagree": 0, "too_close_to_tell": 1}, "mean_difference": -0.06, "mean_absolute_difference_as_percent_of_the_mean_size": 0.0, "mean_absolute_difference_in_changes_between_members_as_percent_of_their_mean_size": 1.4}}}, {"quantity": "shift from free Sn(NMe2)4's C bonded to 3 H and N, in eV", "methods_and_checks": ["Plane-wave PAW DFT in VASP 6.6.1, as the difference of total energies with and without a core hole, corrected on a surface for the hole's periodic images. Each functional takes the same structure, which r²SCAN+rVV10 in our DFT code relaxed, mostly from a learned potential's proposal. Each element's binding energies are tied to one measured line, so the functionals' agreement on their size shows little, and it's their changes between members that test them. The runs have a frozen core, and on our test molecules r²SCAN's 2p shifts of Al, Si, P and S were on average 6 to 7% larger than all-electron PySCF's, by up to 0.6 eV, and some metals' were off by as large a share or more. A small shift whose initial- and final-state parts nearly cancel can be off by a larger one. A member with unlike atoms of an element gives the sort that its note names. Unless the quantity names an element, that atom can be of another element from one member to the next, as the one that binds comes first. Outside metals each face has its own zero, its vacuum level, so a change of binding energy between faces includes that of their potentials, and spectra wouldn't show it as it stands. Members can differ in their site and coverage, and their own records have the known errors."], "members": [{"member": "α-cristobalite SiO₂(101) with 4.9 F per nm²", "note": "1s of C in Sn(NMe2)4, bonded to 3 H and N; counted from free Sn(NMe2)4's C bonded to 3 H and N; its sort is unchecked against measurements", "r²SCAN": 0.81, "HSE06": 0.83, "PBEsol": 0.78}, {"member": "α-cristobalite SiO₂(101) with 4.9 single silanols per nm²", "note": "1s of C in Sn(NMe2)4 (which has no bond to the surface), bonded to 3 H and N; counted from free Sn(NMe2)4's C bonded to 3 H and N; its sort is unchecked against measurements", "r²SCAN": 0.72, "HSE06": 0.73, "PBEsol": 0.7}, {"member": "α-cristobalite SiO₂(101) with 2.4 OSiMe₃ and 2.4 OH per nm²", "note": "1s of C in Sn(NMe2)4 (which has no bond to the surface), bonded to 3 H and N; the mean of 1 at -1.22 and 7 at -0.50 in r²SCAN; counted from free Sn(NMe2)4's C bonded to 3 H and N; its sort is unchecked against measurements", "r²SCAN": -0.59, "HSE06": -0.59, "PBEsol": -0.64}], "agreement": {"margin": 0.1, "all methods": {"on_each_member's_sign": {"agree": 3, "disagree": 0}, "on_each_pair's_order": {"agree": 2, "disagree": 0, "too_close_to_tell": 1}}, "HSE06 against r²SCAN": {"on_each_member's_sign": {"agree": 3, "disagree": 0}, "on_each_pair's_order": {"agree": 2, "disagree": 0, "too_close_to_tell": 1}, "mean_difference": 0.01, "mean_absolute_difference_as_percent_of_the_mean_size": 1.4, "mean_absolute_difference_in_changes_between_members_as_percent_of_their_mean_size": 1.4}, "PBEsol against r²SCAN": {"on_each_member's_sign": {"agree": 3, "disagree": 0}, "on_each_pair's_order": {"agree": 2, "disagree": 0, "too_close_to_tell": 1}, "mean_difference": -0.0333, "mean_absolute_difference_as_percent_of_the_mean_size": 4.7, "mean_absolute_difference_in_changes_between_members_as_percent_of_their_mean_size": 2.1}}}]}